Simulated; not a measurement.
{"formula": "AgMgBr4", "space_group": "P-1", "property": "one free layer's structure and bands, and the energy to peel it off the crystal", "method": {"name": "r²SCAN+rVV10, with HSE06 for the gap that is marked so", "program": "dft", "known_error": "Layers with moments or a Hubbard U are all but untested against measurement, and in our tests of r²SCAN+rVV10 on others its exfoliation energies lay within the wide scatter of measurements for three crystals and 35% under the one measurement for a fourth, the gaps of 11 monolayers were on average a fifth narrower than tunnelling spectra give on a substrate (which itself narrows them), and the ionisation energies of three dichalcogenides were within 0.15 eV of the usual values on a substrate, so that with the narrow gaps their affinities came out 0.4 to 0.6 eV too large, while wide-gap BN's ionisation energy was 1.5 eV too small. Those tests were all without HSE06."}, "notes": ["The gap is called direct or indirect in the zone of the layer's magnetic cell.", "Here k is in the reciprocal vectors of the layer's cell.", "The layer's values leave out spin–orbit coupling.", "The free layer keeps the order of spins that it has within the crystal, and no other was tried.", "The shortest contact between the crystal's layers is Br–Br.", "The layer was relaxed with about 14 Å of vacuum between its images, keeping its symmetry, and wasn't tested for distortions or unstable vibrations. Its cell is converged to about 0.3% by its stress, with any steps made between relaxations in fixed cells.", "The space group and the ground state are the bulk crystal's, as are the sizes of the errors in the later notes, though their warnings about the method hold for the layer too.", "The remaining notes are on the crystal's structure and ground state.", "r²SCAN+rVV10 can choose the wrong magnetic order, or give one to a crystal that really has none."], "caution": "Some of these results are doubtful; see the notes after them.", "structure": {"free_layer": {"layer_group_in_its_standard_setting": "p-1", "cell": {"a": 7.958, "b": 13.099, "gamma": 93.35}, "columns": ["element", "x", "y", "height_Å", "moment_within_its_sphere_μB"], "atoms": [["Ag", 0.0, 0.0, 0.0, 0.28], ["Ag", 0.25, 0.75, 0.0, -0.28], ["Ag", 0.5, 0.5, 0.0, -0.28], ["Ag", 0.75, 0.25, 0.0, 0.28], ["Mg", 0.0, 0.5, 0.0, 0.0], ["Mg", 0.25, 0.25, 0.0, 0.0], ["Mg", 0.5, 0.0, 0.0, 0.0], ["Mg", 0.75, 0.75, 0.0, 0.0], ["Br", 0.0315, 0.1572, -1.592, 0.12], ["Br", 0.2815, 0.9072, -1.592, -0.11], ["Br", 0.5315, 0.6572, -1.592, -0.12], ["Br", 0.7815, 0.4072, -1.592, 0.11], ["Br", 0.0026, 0.6686, -1.486, -0.11], ["Br", 0.2526, 0.4186, -1.486, -0.11], ["Br", 0.5026, 0.1686, -1.486, 0.11], ["Br", 0.7526, 0.9186, -1.486, 0.11], ["Br", 0.2474, 0.0814, 1.486, 0.11], ["Br", 0.4974, 0.8314, 1.486, -0.11], ["Br", 0.7474, 0.5814, 1.486, -0.11], ["Br", 0.9974, 0.3314, 1.486, 0.11], ["Br", 0.2185, 0.5928, 1.592, -0.12], ["Br", 0.4685, 0.3428, 1.592, -0.11], ["Br", 0.7185, 0.0928, 1.592, 0.12], ["Br", 0.9685, 0.8428, 1.592, 0.11]], "relaxed_in": "r²SCAN+rVV10"}, "bulk_crystal": {"cell": {"a": 3.926, "b": 6.649, "c": 7.158, "alpha": 63.77, "beta": 76.78, "gamma": 86.22}, "sites": [["Ag", "1a", 0, 0, 0], ["Mg", "1e", 0.5, 0.5, 0], ["Br", "2i", 0.0871, 0.7805, 0.7635], ["Br", "2i", 0.3503, 0.6955, 0.2539]], "relaxed_in": "r²SCAN+rVV10", "starting_structure": "a calculated one from the Alexandria database"}}, "values": {"exfoliation_energy_meV_per_Å2": 12.4, "exfoliation_energy_meV_per_atom": 54, "layer_band_gap_eV": 0.41, "layer_gap_is_direct": null, "layer_least_direct_gap_eV": 0.48, "layer_least_direct_gap_at": "k = (0, 0.5)", "layer_band_gap_hse06_eV": 1.16, "layer_ionisation_energy_eV": 6.84, "layer_electron_affinity_eV": 6.43, "layer_magnetic_order": "antiferromagnetic", "layer_thickness_between_outermost_nuclei_Å": 3.18, "layer_strain_when_freed_percent": {"least": -0.4, "greatest": 0.3}, "layer_spacing_in_the_crystal_Å": 6.26, "shortest_contact_between_layers_Å": 3.73}, "ground_state": {"method": "r²SCAN+rVV10", "program": "dft", "energy_above_hull_meV_per_atom": 21, "magnetic_order": "antiferromagnetic"}, "notes_on_the_results": {"notes": ["The layer's gap comes out indirect, with its valence top at k = (0.5, −0.5) and its conduction bottom at k = (0, 0.5), but by under 0.1 eV, too little for the method to settle.", "In HSE06, by the DFT code, at the same positions and without spin–orbit coupling, the layer's gap is 1.16 eV. The crystal's gap in HSE06 is 1.04 eV.", "The cell given is the layer's magnetic one, with 4 times the area of its chemical cell.", "The remaining notes are on the crystal's structure and ground state.", "The crystal's relaxation began in space group C2/m with 6 atoms in the primitive cell, and didn't keep that symmetry.", "Against the structure on which the magnetic orders were first compared, the lowest one's relaxation strains the crystal by up to 6.8% and shifts atoms by up to 0.13 Å.", "In r²SCAN+rVV10, a gap as narrow as this crystal's is often half the real one, or less."]}, "run_times": {"this_property": ["r²SCAN+rVV10 single point, 9 runs (24 atoms, spin-polarised): from 31 s to 67 s (both of those: 12 k-points, cell with vacuum) on 16 vCPUs (Intel Xeon), summing to 7.2 min.", "r²SCAN+rVV10 relaxation in a fixed cell, 5 runs (24 atoms, 12 k-points, spin-polarised, cell with vacuum): from 41 s (4 steps) to 80 s (5 steps) on 16 vCPUs (Intel Xeon), summing to 5.3 min.", "r²SCAN+rVV10 single point with band energies, 3 runs (24 atoms, 12 k-points, spin-polarised, cell with vacuum): from 2.7 min (bands at 30 k-points) to 4.4 min (bands at 102 k-points) on 16 vCPUs (Intel Xeon), summing to 11 min.", "HSE06 single point with band energies, 2 runs (24 atoms, spin-polarised): 2.0 min (12 k-points, bands at 7 k-points) and 3.1 min (4 k-points, bands at 4 k-points, cell with vacuum) on 32 vCPUs (Intel Xeon).", "Together these used 9.0 vCPU-hours."]}}